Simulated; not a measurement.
{"formula": "Sc3Au2Zn4", "space_group": "C2/m", "property": "orbital make-up of the electronic states", "method": {"name": "r²SCAN, with Löwdin's projections of the states", "program": "our DFT code", "known_error": "In our tests on 61 crystals, our DFT code and VASP agreed within 0.05 eV on a centre and 1 point on a share nine times in ten, but another choice of orbitals often changes a share by 10 to 60% of itself, and typically moves a centre by 0.1 eV, or by 0.3 for an early metal's d and 0.7 for a metal's p."}, "notes": ["Our DFT code projects the states on free atoms' orbitals, made orthogonal by Löwdin's method, and our own script averages over energy, so counts and shares are approximate.", "A shell's centre is the mean energy of the middle 80% of its filled states, over all its element's atoms, and its marks are the means around their 10% and 90% points. Its count includes its share of the bonds, so a formally empty shell has one too.", "In our tests against measurement (in arXiv:1505.05245 and arXiv:2007.11150), r²SCAN put the d states of Zn and Cd 1.6 to 3.2 eV too high.", "Energies are from the Fermi level, and states are counted down to −12 eV, or −17 for Sc 3d and Zn 3d. A shell may have gaps between its marks, so its centre is a mean and needn't be a level. Weight in a distant band can pull a mark far out, and the centre too.", "Densities of states are of both spins, and are converged to about 5%, except beside narrow peaks and in dips. Those at the Fermi level are averaged over about 0.1 eV, so beside a steep edge they take in its tail.", "The rest of the states lies in shells that aren't named, such as most elements' outer s, or in no orbital, as between the atoms. Most metals' empty p shells aren't projected on, so their neighbours' counts and shares take in part of that weight.", "The d shell of Sc is wide enough to take in part of the neighbours' states, so its weight in the filled states and at the Fermi level can be too high.", "These states are calculated without spin–orbit coupling, which would split Au 5d."], "structure": {"cell": {"a": 9.893, "b": 4.408, "c": 8.239, "beta": 118.38}, "sites": [["Sc", "2a", 0, 0, 0], ["Sc", "4i", 0.3303, 0, 0.3376], ["Au", "4i", 0.3929, 0, 0.7276], ["Zn", "4i", 0.0544, 0, 0.3932], ["Zn", "4i", 0.2835, 0, 0.9568]], "relaxed_in": "r²SCAN", "starting_structure": "a calculated one from the Alexandria database"}, "values": {"filled_shells": {"Sc 3d": {"electrons_per_atom": 2.1, "centre_eV": -1.97, "lower_mark_eV": -5.9, "upper_mark_eV": -0.3}, "Au 5d": {"electrons_per_atom": 9.6, "centre_eV": -5.14, "lower_mark_eV": -6.5, "upper_mark_eV": -4.2}, "Zn 3d": {"electrons_per_atom": 10.0, "centre_eV": -7.41, "lower_mark_eV": -7.8, "upper_mark_eV": -6.7}}, "states_at_the_fermi_level_per_eV_per_atom": 0.47, "mean_states_per_eV_per_atom_in_ranges_from_the_fermi_level": {"−1.5 to 0 eV": 0.52, "−0.3 to 0 eV": 0.47, "0 to 0.3 eV": 0.51, "0 to 1.5 eV": 0.6}, "shares_at_the_fermi_level_percent": {"Sc 3d": 59, "Au 5d": 3, "Zn 3d": 1, "the rest": 37}, "states_at_the_fermi_level_per_eV_per_atom_of_its_element": {"Sc 3d": 0.84, "Au 5d": 0.059, "Zn 3d": 0.009}}, "ground_state": {"method": "r²SCAN", "program": "our DFT code", "energy_above_hull_meV_per_atom": 2, "magnetic_order": "none"}, "notes_on_the_results": {"notes": ["Within 1.5 eV of the Fermi level the density of states, per eV and atom and averaged over about 0.1 eV, is highest (0.88) at +0.70 eV. It stays above half of that from −1.13 to +1.13 eV. Within 1.5 eV of the Fermi level it is lowest (0.29) at the lower end of that range."]}, "run_times": {"this_property": ["Our DFT code, r²SCAN single point with density of states (9 atoms, 9×9×9 k-mesh, 17×17×17 k-mesh for the density of states): 73 s on 16 vCPUs (AMD EPYC)."]}}